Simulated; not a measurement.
{"formula": "ScMg5", "space_group": "C2/m", "property": "optical response and colour of a metal", "method": {"name": "r²SCAN", "program": "dft", "known_error": "In our tests on 21 metals, its reflectance near 633 nm missed the measured one by 4 percentage points in the median, but by 19 to 28 in copper, TiN and AuAl₂, and in an earlier test by 38 in VN."}, "notes": ["The spectrum is that of independent particles, without local fields or spin–orbit coupling. The free electrons' damping isn't calculated, but taken as 0.1 eV. The transitions between bands are smeared by 0.1 eV, and their lifetimes, which would smooth peaks and dips, are left out.", "A reflectance is a flat surface's at normal incidence, and the colour is that of its mirror reflection in daylight. They and ε are means over polarisations. The film is free-standing and has that mean ε, and the sunlight is AM1.5G. The sphere is far smaller than the wavelength, and a value for a range is a mean over photon energy.", "The lowest plasmon is taken as the first energy at which ε₁ rises through zero with an ε₂ under 2, or under 5 if that zero is sharp. The strongest peak of energy loss can lie far higher. Over 8 eV ε₁ often grazes zero, so the plasmon can be many eV wide, and another zero could have counted. Its energy hasn't been tested against measurement."], "caution": "The crystal's structure or ground state is in some doubt; see the notes after the results.", "structure": {"cell": {"a": 11.67, "b": 3.612, "c": 6.823, "beta": 107.58}, "sites": [["Sc", "2a", 0, 0, 0], ["Mg", "2c", 0, 0, 0.5], ["Mg", "4i", 0.3293, 0, 0.6669], ["Mg", "4i", 0.3307, 0, 0.1643]], "relaxed_in": "r²SCAN", "starting_structure": "a calculated one from the Alexandria database"}, "values": {"unscreened_plasma_energy_of_free_electrons_eV": 4.7, "least_unscreened_plasma_energy_over_polarisations_eV": 4.19, "polarisation_of_plasmon_and_onset": "in the direction in which the crystal conducts best", "lowest_plasmon_eV": 11.18, "interband_onset_eV": null, "reflectance_percent": {"450 nm": 74, "550 nm": 75, "633 nm": 73, "650 nm": 73}, "permittivity_at_633_nm": {"ε1": -17, "ε2": 22}, "interband_ε2": {"0.5 eV": 88, "0.75 eV": 70, "1 eV": 57, "1.25 eV": 46, "1.5 eV": 31, "2 eV": 21, "3 eV": 7.8, "5 eV": 1.9}, "plasmonic_quality_−ε1/ε2_at_633_nm": 0.8, "colour_CIELAB": {"L*": 89, "a*": -1, "b*": 1, "C*": 1}, "sunlight_absorbed_by_an_opaque_piece_percent": 25, "daylight_through_a_10_nm_film_percent": 20, "width_of_hyperbolic_range_eV": 0.0, "absorption_of_a_small_sphere_in_water_um2_per_um3": {"400 to 700 nm": 13, "700 to 1350 nm": 3.0}, "mean_interband_ε2_from_800_to_2500_nm": 57}, "ground_state": {"method": "r²SCAN", "program": "dft", "energy_above_hull_meV_per_atom": 23, "magnetic_order": "none"}, "notes_on_the_results": {"notes": ["The free electrons' plasma energy is 4.70 eV (5.0 at 18° from a, 4.8 along b and 4.2 at 35° from c). The plasmon is given for light polarised in the direction in which the crystal conducts best. With the transitions between bands, the lowest plasmon lies at 11.18 eV, where that polarisation's ε₁ rises through zero and ε₂, with the free electrons' part, is 0.11.", "Up to 8 eV, the mean ε₂ of the transitions between bands has a local peak of 88 at 0.5 eV. For light polarised in the direction in which the crystal conducts best, the ε₂ of the transitions between bands is already over 1 at 0.3 eV, the lowest energy that is looked at, so no onset is given. A clear window, in which it stays under 1 just above the plasmon, is looked for only where the plasmon lies under 5 eV.", "At 633 nm, depending on the polarisation, the reflectance runs from 72 to 74%, a contrast of 3 points by the unrounded values.", "The absorption of a small sphere of it in water has no strong, clear peak between 0.5 and 5 eV, but rises to 202 μm² per μm³ by 5 eV. The sphere's plasmon needs ε₁ near −3.5 and a small ε₂.", "The remaining notes are on the crystal's structure and ground state.", "Another structure of this formula, one from Alexandria in space group Cmmm, lies 14 meV per atom below the crystal."]}, "run_times": {"this_property": ["r²SCAN single point with independent-particle optics (6 atoms, 525 k-points, 76 bands, k·p interpolation between the k-points): 87 s on 4 vCPUs (Intel Xeon)."]}}